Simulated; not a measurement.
{"formula": "AuGaSi", "space_group": "C2/m", "property": "Bader charges", "method": {"name": "r²SCAN, with Bader's analysis of the density", "program": "our DFT code", "known_error": "In our tests on over 100 crystals, our DFT code's and VASP's mean charges of an element differed by 0.01 e in the median, and by about 0.3 e at most, in perchlorates, where our DFT code's match a calculation with all the electrons."}, "notes": ["A Bader charge is not an oxidation state: in a salt it's usually smaller, and in an alloy it also counts how the atoms share the space.", "Our own script averages the atoms' charges, and gives any maximum of the density on a bond between two like atoms of a non-metal or metalloid to those atoms.", "Electrons between the atoms, as in an electride, count as an atom's unless the density has a maximum there.", "The values leave out spin–orbit coupling."], "values": {"mean_charges_e": {"Au": -1.04, "Ga": 0.53, "Si": 0.51}, "mean_basin_volumes_Å3": {"Au": 24.1, "Ga": 14.8, "Si": 15.6}}, "structure": {"cell": {"a": 8.576, "b": 3.728, "c": 6.902, "beta": 98.38}, "sites": [["Au", "4i", 0.0414, 0, 0.2945], ["Ga", "4i", 0.3448, 0, 0.3988], ["Si", "4i", 0.1667, 0, 0.9935]], "relaxed_in": "r²SCAN", "starting_structure": "a calculated one from the Alexandria database"}, "ground_state": {"method": "r²SCAN", "program": "our DFT code", "energy_above_hull_meV_per_atom": 125, "magnetic_order": "none"}, "run_times": {"this_property": ["Our DFT code, r²SCAN single point with Bader charges (6 atoms, 784 k-points): 24 s on 4 vCPUs (AMD EPYC)."]}}